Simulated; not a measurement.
{"formula": "Sc2(CO3)3", "space_group": "I2_13", "property": "electric field gradients and quadrupole couplings", "method": {"name": "r²SCAN", "program": "dft", "known_error": "In our tests on 74 crystals, 83 quadrupole couplings of various elements lay typically 10% from the measured ones, and within 25% four times in five, though small ones can be far off."}, "notes": ["The gradients are for atoms at rest. Vzz is the tensor's principal value of largest size. A coupling is the size of eQVzz/h, for the isotope's tabulated quadrupole moment Q (Stone, IAEA, INDC(NDS)-0833, 2021). A site's number counts its element's sites in the structure's order.", "The remaining notes are on the crystal's structure and ground state.", "The gap in r²SCAN is typically 20 to 30% too narrow, by our tests."], "structure": {"cell": {"a": 8.806}, "sites": [["Sc", "8a", 0.0421, 0.0421, 0.0421], ["C", "12b", 0.3556, 0, 0.25], ["O", "12b", 0.498, 0, 0.25], ["O", "24c", 0.0173, 0.1249, 0.2824]], "relaxed_in": "r²SCAN", "starting_structure": "a guess, made by putting other elements into another crystal's structure, and relaxing or resizing it with learned potentials"}, "values": {"sites": {"Sc": {"Vzz_1e21_V_per_m2": 4.17, "asymmetry": 0.0, "Vzz_axis": "along ⟨111⟩", "isotope": "45Sc", "quadrupole_coupling_size_MHz": 22.2, "highest_NQR_line_MHz": 4.75}, "C": {"Vzz_1e21_V_per_m2": 2.72, "asymmetry": 0.52}, "O1": {"Vzz_1e21_V_per_m2": 9.17, "asymmetry": 0.7, "isotope": "17O", "quadrupole_coupling_size_MHz": 5.68, "highest_NQR_line_MHz": 1.58}, "O2": {"Vzz_1e21_V_per_m2": 10.9, "asymmetry": 0.27, "isotope": "17O", "quadrupole_coupling_size_MHz": 6.74, "highest_NQR_line_MHz": 1.99}}}, "ground_state": {"method": "r²SCAN", "program": "dft", "energy_above_hull_meV_per_atom": 0, "magnetic_order": "none"}, "notes_on_the_results": {"notes": ["Among the atoms of Sc, Vzz lies along 4 different directions."]}, "run_times": {"this_property": ["r²SCAN single point with electric field gradients (28 atoms, 5×5×5 k-mesh): 14 s on 4 vCPUs (AMD EPYC)."]}}